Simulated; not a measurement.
{"formula": "Nd3Cu3Sb4", "space_group": "I-43d", "property": "Bader charges", "method": {"name": "r²SCAN, with Bader's analysis of the density", "program": "our DFT code", "known_error": "In our tests on ten compounds of lanthanides with 4f in the core, our DFT code's charge on the lanthanide was 0.03 to 0.08 e higher than VASP's, and no other element's differed by more."}, "notes": ["A Bader charge is not an oxidation state: in a salt it's usually smaller, and in an alloy it also counts how the atoms share the space.", "Our own script averages the atoms' charges, and gives any maximum of the density on a bond between two like atoms of a non-metal or metalloid to those atoms.", "The values leave out spin–orbit coupling.", "The remaining notes are on the crystal's structure and ground state.", "Nd is calculated as trivalent, with its 4f electrons held in the core, so their moment and levels are left out. Its PAW file is pslibrary's, regenerated with an added f projector that was set by agreement with VASP.", "The ground state's values with spin–orbit coupling are our DFT code's without it, plus the changes that VASP finds in r²SCAN, since our DFT code can't add it with our PAW files that hold 4f electrons in the core."], "caution": "The crystal's structure or ground state is in some doubt; see the notes after the results.", "structure": {"cell": {"a": 9.748}, "sites": [["Nd", "12a", 0.375, 0, 0.25], ["Cu", "12b", 0.875, 0, 0.25], ["Sb", "16c", 0.0784, 0.0784, 0.0784]], "relaxed_in": "r²SCAN", "starting_structure": "a calculated one from the Materials Project"}, "values": {"mean_charges_e": {"Nd": 1.56, "Cu": -0.4, "Sb": -0.87}, "mean_basin_volumes_Å3": {"Nd": 20.1, "Cu": 16.1, "Sb": 30.8}}, "ground_state": {"method": "r²SCAN", "program": "our DFT code", "energy_above_hull_meV_per_atom": 0, "magnetic_order_without_4f_moments": "none"}, "notes_on_the_results": {"notes": ["The remaining notes are on the crystal's structure and ground state.", "The ground state's band edges weren't searched for again with spin–orbit coupling, so its gap with that may be too wide.", "Without spin–orbit coupling, a narrow gap in r²SCAN of a compound of Sb, Te, Hg or Tl can be too wide as well as too narrow."]}, "run_times": {"this_property": ["Our DFT code, r²SCAN single point with Bader charges (20 atoms, 5×5×5 k-mesh): 70 s on 4 vCPUs (AMD EPYC)."]}}